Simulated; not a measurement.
{"formula": "C12H20N12Na2NiO18", "space_group": "P-1", "property": "refractive index and optical absorption", "method": {"name": "r²SCAN+rVV10 by independent particles, moved to HSE06's gap, without excitons, local fields, phonons or spin–orbit coupling", "program": "dft"}, "notes": ["The onsets share the error of HSE06's gap. In our tests on eight compounds of Cr, Fe, Co or Ni without moments, HSE06's gap was always wider than the measured one, by 0.5 to 2.3 eV, about as much as it lay above plain r²SCAN's.", "Coordinates of k are in the reciprocal axes of the conventional cell.", "The remaining notes are on the crystal's structure and ground state.", "The gap in r²SCAN+rVV10 is typically 20 to 30% too narrow, by our tests."], "caution": "Some of these results are doubtful; see the notes after them.", "values": {"refractive_index_at_long_wavelengths": 1.61, "electronic_permittivity": 2.59, "refractive_index_at_589_nm": 1.63, "refractive_index_at_589_nm_by_polarisation": {"at 27° from a": 1.44, "at 23° from b": 1.71, "at 37° from c": 1.71}, "birefringence_at_long_wavelengths": 0.262, "birefringence_at_589_nm": 0.273, "abbe_number": 63, "onset_of_direct_absorption_at_1_per_μm_eV": 6.82, "onset_above_band_gap_eV": 2.0, "onset_of_direct_absorption_at_10_per_μm_eV": 7.52, "direct_absorption_at_589_nm_per_μm": 0, "efficiency_of_an_ideal_solar_cell_0.5_μm_thick_by_direct_absorption_percent": 0.0}, "structure": {"cell": {"a": 6.524, "b": 10.262, "c": 10.309, "alpha": 61.71, "beta": 82.42, "gamma": 72.71}, "sites": [["Na", "2i", 0.2372, 0.4718, 0.5978], ["Ni", "1a", 0, 0, 0], ["C", "2i", 0.0512, 0.6715, 0.8033], ["C", "2i", 0.1061, 0.0825, 0.1978], ["C", "2i", 0.1017, 0.7121, 0.0087], ["C", "2i", 0.3221, 0.9352, 0.6095], ["C", "2i", 0.4722, 0.2684, 0.1882], ["C", "2i", 0.4846, 0.6935, 0.6043], ["O", "2i", 0.0025, 0.3264, 0.6055], ["O", "2i", 0.0847, 0.5886, 0.7438], ["O", "2i", 0.1838, 0.6596, 0.1312], ["O", "2i", 0.2173, 0.9482, 0.2624], ["O", "2i", 0.2073, 0.0695, 0.5438], ["O", "2i", 0.2716, 0.0042, 0.9207], ["O", "2i", 0.3961, 0.3272, 0.0616], ["O", "2i", 0.4211, 0.2515, 0.8221], ["O", "2i", 0.4858, 0.3891, 0.4556], ["N", "2i", 0.0147, 0.1396, 0.0642], ["N", "2i", 0.0665, 0.1782, 0.2622], ["N", "2i", 0.1296, 0.6209, 0.9406], ["N", "2i", 0.361, 0.8415, 0.5426], ["N", "2i", 0.4066, 0.878, 0.7443], ["N", "2i", 0.4309, 0.3569, 0.2607], ["H", "2i", 0.0663, 0.7003, 0.2992], ["H", "2i", 0.0643, 0.2303, 0.6003], ["H", "2i", 0.1244, 0.135, 0.3682], ["H", "2i", 0.2276, 0.5091, 0.9903], ["H", "2i", 0.314, 0.1007, 0.8869], ["H", "2i", 0.3, 0.8841, 0.4379], ["H", "2i", 0.3223, 0.9629, 0.8461], ["H", "2i", 0.3378, 0.4698, 0.2103], ["H", "2i", 0.435, 0.2695, 0.905], ["H", "2i", 0.4343, 0.8007, 0.1937]], "relaxed_in": "r²SCAN+rVV10", "starting_structure": "a measured one from the Crystallography Open Database"}, "ground_state": {"method": "r²SCAN+rVV10", "program": "dft", "energy_above_hull_meV_per_atom": 21, "magnetic_order": "none"}, "notes_on_the_results": {"notes": ["The shift to HSE06's gap, of 2.87 eV, is probably set by d or f levels. It would then be false for the other transitions, and this spectrum far from the real one.", "Every transition is moved up by 2.87 eV, which makes the least direct gap 4.83 eV, as in HSE06. That is also its band gap, to within 0.02 eV.", "The transition across r²SCAN+rVV10's least direct gap, at the zone-boundary point k = (0, 0.5, 0), is forbidden or nearly so: its Kane energy 2|p|²/m is under 0.01 eV. No transition at that point up to 3.0 eV higher has a mean Kane energy of 1 eV.", "Direct absorption that is under 1 per μm, but can still matter in a thick piece, begins at the least direct gap of 4.83 eV.", "The polarisations' onsets lie close together: their spread, from where one reaches 1 per μm to where all do, is 0.07 eV.", "Up to 12 eV, the mean ε₂, smoothed by 0.1 eV, has peaks of 0.98 at 7.7 eV and 7.3 at 9.2 eV.", "The shift exceeds the gap that it corrects, so the strength of the absorption near the edge is uncertain. Local fields would lower the index and the absorption most for light polarised perpendicular to its layers. In our tests on four layered semiconductors, that index less the one within the layers was 0.2 to 0.6 too high, so a large birefringence may be half the real one, and a small one many times too small or of the wrong sign.", "If this gap lies between the filled and the empty d levels of Ni, HSE06 may overstate it, since in pyrite it sets such levels over 1 eV farther apart than GW does (Zhang and Jiang, 2021, Front. Chem. 9, 747972). The onsets would then be too high, and the index too low.", "The remaining notes are on the crystal's structure and ground state.", "Its volume ends 7% smaller than in the measured structure from which it began. The calculation leaves out thermal and zero-point expansion."], "on_the_method": {"known_error": "In our test on pyrite, in which so large a shift was set by d levels, this method put the edge of absorption over 1 eV too high."}}, "run_times": {"this_property": ["HSE06 single point with band energies (65 atoms, 24 k-points, bands at 4 k-points): 83 s on 32 vCPUs (AMD EPYC).", "r²SCAN+rVV10 single point with independent-particle optics, 2 runs (65 atoms, 45 k-points): 49 s (1 k-point for the optics, 87 empty bands) and 18 min (153 empty bands, k·p interpolation between the k-points) on 16 vCPUs (AMD EPYC).", "Together these used 5.7 vCPU-hours."]}}